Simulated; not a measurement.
{"formula": "Sr2Rh12Sn7", "space_group": "P-6", "property": "relaxed structure and formation energy", "method": {"name": "r²SCAN", "program": "dft", "known_error": "On alloys and other crystals with few anions or none in our tests, it missed measured formation enthalpies by 0.05 eV per atom and volumes by 1.5% on average. Its competing phases and elements may have used any of our builds. Put on one zero, their energies agreed within 0.13 meV per atom in nine of ten, but about one magnetic run in fifty ended in another state."}, "notes": ["The values with spin–orbit coupling rest on a further run, with no atom moved. All the others leave it out.", "The hull is built from a list of measured and predicted phases of these elements, in the same method. Most of those were relaxed by a learned potential and then loosely by DFT, which in a few left the potential's cell as it was.", "In our tests the cohesive energies of 22 transition metals missed by 0.4 eV per atom on average, and a compound carries its elements' errors in proportion.", "The states at the Fermi level are averaged over about 0.1 eV.", "A label such as Sr1 counts that element's sites, in the structure's order.", "The formation energy is relative to fcc Sr (ferromagnetic in r²SCAN, unlike the real metal; the moments lower that metal by about 8 meV per Sr atom), fcc Rh and grey Sn.", "Our list of phases has no other structure of this formula, so none was compared.", "r²SCAN puts grey tin, the reference for Sn, about 0.1 eV per atom too far below white tin, the metal (against the real difference in Mehl et al., arXiv:2010.07168). So a metal's formation energy can be about 0.1 eV too high for each Sn atom, as our fit to measured intermetallics also finds, with a wide scatter. That changes its energy above the hull only where elemental Sn is a competing phase."], "structure": {"cell": {"a": 10.313, "c": 4.231}, "sites": [["Sr", "1a", 0, 0, 0], ["Sr", "1d", "1/3", "2/3", 0.5], ["Rh", "3j", 0.1263, 0.386, 0], ["Rh", "3j", 0.3827, 0.1956, 0], ["Rh", "3k", 0.0355, 0.7546, 0.5], ["Rh", "3k", 0.5642, 0.133, 0.5], ["Sn", "1e", "2/3", "1/3", 0], ["Sn", "3j", 0.0476, 0.5923, 0], ["Sn", "3k", 0.2694, 0.0299, 0.5]], "relaxed_in": "r²SCAN", "before_relaxation": {"source": "a calculated one from the Alexandria database", "space_group": "P-6", "cell": {"a": 10.391, "c": 4.272}, "sites": [["Sr", "1a", 0, 0, 0], ["Sr", "1d", "1/3", "2/3", 0.5], ["Rh", "3j", 0.1284, 0.3855, 0], ["Rh", "3j", 0.3821, 0.1948, 0], ["Rh", "3k", 0.0349, 0.754, 0.5], ["Rh", "3k", 0.5652, 0.1341, 0.5], ["Sn", "1e", "2/3", "1/3", 0], ["Sn", "3j", 0.0467, 0.5893, 0], ["Sn", "3k", 0.269, 0.0291, 0.5]]}}, "values": {"formation_energy_eV_per_atom": -0.468, "energy_above_hull_meV_per_atom": 36, "cohesive_energy_eV_per_atom": 4.83, "band_gap_eV": 0.0, "states_at_fermi_level_per_eV_per_atom": 0.61, "unenhanced_sommerfeld_coefficient_mJ_per_K2_per_mol_of_atoms": 1.44, "density_g_per_cm3": 9.55, "volume_Å3_per_atom": 18.56, "magnetic_order": "none", "formation_energy_with_spin_orbit_eV_per_atom": -0.464, "band_gap_with_spin_orbit_eV": 0.0, "states_at_fermi_level_with_spin_orbit_per_eV_per_atom": 0.61, "dimensions_of_bonding": 3, "is_polar": false, "nearest_neighbours_Å": {"Rh–Sn": 2.54, "Sr–Rh": 3.35, "Sr–Sn": 3.38}, "neighbours": {"Sr1": "6 Sn at 3.38 Å and 12 Rh (3 at 3.42, 6 at 3.46 and 3 at 3.52 Å)", "Sr2": "9 Rh (6 at 3.35 and 3 at 3.61 Å) and 6 Sn at 3.39 Å", "Rh1": "4 Sn (1 at 2.62 and 3 at 2.63 Å), 3 Rh (1 at 2.90 and 2 at 2.91 Å) and 3 Sr (2 at 3.35 and 1 at 3.52 Å)", "Rh2": "4 Sn (1 at 2.54, 1 at 2.56 and 2 at 2.60 Å), 7 Rh at 2.90 to 3.10 Å and 1 Sr at 3.42 Å", "Rh3": "4 Sn (1 at 2.65, 1 at 2.72 and 2 at 2.74 Å), 5 Rh (1 at 2.89, 2 at 2.91 and 2 at 2.92 Å) and 3 Sr (2 at 3.46 and 1 at 3.61 Å)", "Rh4": "5 Sn (1 at 2.67, 2 at 2.76 and 2 at 2.77 Å) and 7 Rh (1 at 2.89, 2 at 3.09 and 4 at 3.10 Å)", "Sn1": "9 Rh (3 at 2.54 and 6 at 2.77 Å) [tricapped trigonal prism]", "Sn2": "7 Rh at 2.56 to 2.76 Å and 2 Sr at 3.39 Å", "Sn3": "7 Rh at 2.60 to 2.72 Å and 2 Sr at 3.38 Å"}, "shortest_distances_of_other_pairs_Å": {"Sn–Sn": 3.47}, "lowest_mixture_of_other_formulas": [{"formula": "SrRh3Sn2", "space_group": "P6/mmm", "share_of_atoms": 0.571, "formation_energy_eV_per_atom": -0.601, "structure_is_from": "Alexandria"}, {"formula": "Rh2Sn", "space_group": "Pnma", "share_of_atoms": 0.429, "formation_energy_eV_per_atom": -0.373, "structure_is_from": "the Materials Project"}], "energy_above_that_mixture_meV_per_atom": 36}, "notes_on_the_results": {"notes": ["DFT reaches this structure both by itself and after a learned potential has taken the relaxation's first steps. No distortion of lower symmetry was looked for, except any that an order of spins or orbitals brings, so the crystal may be unstable against one.", "No lower state came from starting with parallel or opposed spins."]}, "run_times": {"relaxation_and_ground_state": ["The learned potential PET-MAD, first guess at the structure, which DFT may not use (21 atoms): 15 s on 4 vCPUs (AMD EPYC).", "r²SCAN single point (21 atoms, 54 k-points, spin-polarised): 4 s on one H100 GPU.", "r²SCAN single point, 16 runs: from 59 s (21 atoms, 144 k-points, light settings) to 6.4 min (21 atoms, 144 k-points, spin-polarised, light settings) on 4 vCPUs, summing to 31 min.", "r²SCAN single point (21 atoms, 160 k-points, light settings): 12 s on 16 vCPUs (AMD EPYC).", "r²SCAN relaxation (21 atoms, 144 k-points, 7 steps): 40 s on 16 vCPUs (AMD EPYC).", "r²SCAN relaxation (21 atoms, 63 k-points, 4 steps): 96 s on 4 vCPUs (Intel Xeon Platinum 8375C).", "r²SCAN single point with band energies (21 atoms, 144 k-points, bands at 109 k-points): 36 s on 16 vCPUs (AMD EPYC).", "r²SCAN single point with density of states (21 atoms, 63 k-points, 504-point k-mesh for the density of states): 61 s on 4 vCPUs (Intel Xeon 6975P-C).", "r²SCAN+SOC single point with density of states (21 atoms, 63 k-points, 504-point k-mesh for the density of states): 79 s on 16 vCPUs (AMD EPYC).", "Together these used 3.0 vCPU-hours and 4 s of an H100."]}}